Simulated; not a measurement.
{"formula": "C6H20N2O9Pt", "space_group": "P-1", "property": "band gap", "method": {"name": "HSE06, without phonons or spin–orbit coupling, but for the values that name the coupling", "program": "dft", "known_error": "In our tests on crystals of molecules or rare-gas atoms, HSE06's gap was 2 to 4.6 eV narrower than our G₀W₀'s and 3.8 narrower than one measured band gap, though 0.3 above one edge of absorption."}, "notes": ["If this gap lies between the filled and the empty d levels of Pt, excitations within that shell can absorb light far below it.", "The change that spin–orbit coupling makes to the gap is from HSE06 made self-consistent with it.", "Coordinates of k are in the reciprocal axes of the conventional cell."], "caution": "The crystal's structure or ground state is in some doubt; see the notes after the results.", "structure": {"cell": {"a": 5.937, "b": 9.578, "c": 11.175, "alpha": 99.39, "beta": 98.42, "gamma": 87.33}, "sites": [["N", "2i", 0.1085, 0.1636, 0.4574], ["N", "2i", 0.2679, 0.6456, 0.5949], ["H", "2i", 0.0351, 0.3832, 0.9172], ["H", "2i", 0.0441, 0.0946, 0.3819], ["H", "2i", 0.1389, 0.3905, 0.6834], ["H", "2i", 0.1957, 0.2401, 0.4296], ["H", "2i", 0.1303, 0.6598, 0.9013], ["H", "2i", 0.1567, 0.4475, 0.3281], ["H", "2i", 0.1231, 0.0772, 0.1261], ["H", "2i", 0.2079, 0.5114, 0.1239], ["H", "2i", 0.1525, 0.1508, 0.0193], ["H", "2i", 0.1736, 0.5552, 0.5857], ["H", "2i", 0.2167, 0.1003, 0.509], ["H", "2i", 0.2279, 0.3082, 0.2395], ["H", "2i", 0.2548, 0.9645, 0.8216], ["H", "2i", 0.2526, 0.7074, 0.6774], ["H", "2i", 0.2841, 0.8751, 0.0283], ["H", "2i", 0.3784, 0.5627, 0.9475], ["H", "2i", 0.3552, 0.9206, 0.6303], ["H", "2i", 0.4393, 0.6204, 0.6], ["H", "2i", 0.4576, 0.2186, 0.9302], ["H", "2i", 0.4917, 0.8807, 0.8395], ["Pt", "2i", 0.1592, 0.7567, 0.458], ["C", "2i", 0.0861, 0.8492, 0.2159], ["C", "2i", 0.1501, 0.6096, 0.0904], ["C", "2i", 0.2545, 0.6421, 0.9797], ["C", "2i", 0.2671, 0.745, 0.1738], ["C", "2i", 0.3577, 0.778, 0.0574], ["C", "2i", 0.4575, 0.6951, 0.2655], ["O", "2i", -0.005, 0.5807, 0.3714], ["O", "2i", 0.0244, 0.0822, 0.8611], ["O", "2i", 0.036, 0.87, 0.3248], ["O", "2i", 0.2079, 0.1532, 0.1062], ["O", "2i", 0.2581, 0.361, 0.3218], ["O", "2i", 0.3457, 0.8845, 0.7869], ["O", "2i", 0.3337, 0.9257, 0.543], ["O", "2i", 0.3646, 0.3472, 0.7754], ["O", "2i", 0.4352, 0.6859, 0.3772]], "relaxed_in": "r²SCAN+rVV10", "starting_structure": "a measured one from the Crystallography Open Database"}, "values": {"band_gap_eV": 4.67, "gap_type": "direct", "valence_top_at": "zone-boundary point k = (0, 0.5, 0)", "conduction_bottom_at": "zone-boundary point k = (0, 0.5, 0)", "least_direct_gap_eV": 4.67, "band_gap_with_spin_orbit_eV": 4.71, "least_direct_gap_with_spin_orbit_eV": 4.71}, "ground_state": {"method": "r²SCAN+rVV10", "program": "dft", "energy_above_hull_meV_per_atom": 150, "band_gap_eV": 3.24, "band_gap_with_spin_orbit_eV": 3.27, "magnetic_order": "none"}, "notes_on_the_results": {"notes": ["The valence bands are as high at the zone-boundary point k = (0, 0.5, −0.5), to within 0.01 eV.", "The remaining notes are on the crystal's structure and ground state.", "The crystal's relaxation moved far from the starting structure."]}, "run_times": {"this_property": ["HSE06 single point with band energies (76 atoms, 12 k-points, bands at 5 k-points): 41 s on 32 vCPUs (Intel Xeon).", "HSE06 single point with band energies (76 atoms, 8 k-points, bands at 2 k-points): 17 s on 16 vCPUs (AMD EPYC).", "HSE06+SOC single point with band energies (76 atoms, 8 k-points, bands at 2 k-points): 3.4 min on 32 vCPUs (Intel Xeon).", "Together these used 2.3 vCPU-hours."]}}